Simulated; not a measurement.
{"formula": "Sr2PtN2", "space_group": "I4/mmm", "property": "infrared spectrum", "method": {"name": "r²SCAN, from the harmonic vibrations at Γ and the Born charges, with those charges from Berry phases, and with the electronic permittivity in HSE06", "program": "dft", "known_error": "In our tests of r²SCAN on 200 measured infrared and Raman lines of 41 crystals, half of the frequencies were within 1.6% and nine in ten within 7%, soft ones worst, but no intensity was compared with a measurement; none of those tests was on a magnet."}, "notes": ["In our tests HSE06's electronic permittivity was 5% below the measured one in MnO, and 7 to 25% below PBEsol+U's in four oxides.", "By symmetry, the optical modes are 2A1g + 2Eg, seen in Raman spectra alone; and 2A2u + 2Eu, seen in infrared spectra alone.", "Only a few kinds of bond are examined in naming a mode's motion, so it may also stretch others.", "The magnetic order has less symmetry than the atoms, and the modes are averaged over its domains, so any splitting that it causes is left out.", "The lines are at their harmonic, transverse frequencies. Stability away from Γ wasn't calculated. Intensities are areas, averaged over directions and for a mole of the formula as it's written. A relative one has the largest as 100, and is null where symmetry forbids the line. Brackets give the direction of the field that is absorbed. Only the main shares of the kinetic energy are given.", "The remaining notes are on the crystal's structure and ground state.", "The ground state's two gaps alone don't show whether spin–orbit coupling has inverted the bands.", "The magnetic orders were compared without spin–orbit coupling, which is strong on Pt, and can change which is lowest.", "r²SCAN can choose the wrong magnetic order, or give one to a crystal that really has none."], "caution": "Some of these results are doubtful; see the notes after them.", "values": {"infrared_active_lines": 4, "strongest_line_cm-1": 621, "its_intensity_km_per_mol": 2843, "total_intensity_km_per_mol": 4204, "highest_polar_longitudinal_frequency_cm-1": 734, "lines": [{"frequency_cm-1": 110, "symmetry": "Eg", "relative_intensity": null, "raman_active": true, "kinetic_energy": "Sr 96%"}, {"frequency_cm-1": 114, "symmetry": "Eu (⊥ c)", "relative_intensity": 9, "raman_active": false, "kinetic_energy": "Sr 52%, Pt 48%"}, {"frequency_cm-1": 136, "symmetry": "A2u (∥ c)", "relative_intensity": 12, "raman_active": false, "kinetic_energy": "Sr 56%, Pt 39%"}, {"frequency_cm-1": 176, "symmetry": "A1g", "relative_intensity": null, "raman_active": true, "kinetic_energy": "Sr 100%"}, {"frequency_cm-1": 239, "symmetry": "Eg", "relative_intensity": null, "raman_active": true, "kinetic_energy": "N 96%", "motion": "turns PtN₂ groups"}, {"frequency_cm-1": 288, "symmetry": "Eu (⊥ c)", "relative_intensity": 26, "raman_active": false, "kinetic_energy": "N 93%", "motion": "bends PtN₂ groups"}, {"frequency_cm-1": 621, "symmetry": "A2u (∥ c)", "relative_intensity": 100, "raman_active": false, "kinetic_energy": "N 88%", "motion": "stretches Pt–N antisymmetrically"}, {"frequency_cm-1": 743, "symmetry": "A1g", "relative_intensity": null, "raman_active": true, "kinetic_energy": "N 100%", "motion": "stretches Pt–N symmetrically"}]}, "structure": {"cell": {"a": 3.859, "c": 12.813}, "sites": [["Sr", "4e", 0, 0, 0.3516], ["Pt", "2a", 0, 0, 0], ["N", "4e", 0, 0, 0.1493]], "relaxed_in": "r²SCAN", "starting_structure": "a calculated one from the Materials Project"}, "ground_state": {"method": "r²SCAN", "program": "dft", "energy_above_hull_meV_per_atom": 5, "magnetic_order": "antiferromagnetic"}, "notes_on_the_results": {"notes": ["The Born charges, as means over directions and each element's atoms, are 2.77 for Sr, −0.41 for Pt and −2.57 for N. A line's dipole needn't follow from the mean Born charges, since their principal values run from −2.06 to 2.88 for Pt and from −4.59 to −1.56 for N.", "Spin–orbit coupling may invert the bands, and these values, which leave it out, could then be far off.", "The remaining notes are on the crystal's structure and ground state.", "Without a U, the gap in r²SCAN of a compound with moments on an open d shell can be several times too narrow."]}, "run_times": {"this_property": ["r²SCAN finite-difference Γ-point phonons with their ground state (10 atoms, 200 k-points, spin-polarised): 88 s on 16 vCPUs (AMD EPYC).", "r²SCAN single point with Berry-phase polarisation, 9 runs (10 atoms, 7×7×7 k-mesh, spin-polarised): 7 to 35 s each on 16 vCPUs (AMD EPYC), summing to 2.8 min.", "HSE06 single point (10 atoms, 48 k-points, spin-polarised): 19 s on 16 vCPUs (AMD EPYC).", "HSE06 DFPT permittivity and Born charges with their ground state (10 atoms, 48 k-points, further k-points of its own for the field's response, spin-polarised): 6.6 min on 32 vCPUs (AMD EPYC).", "Together these used 4.8 vCPU-hours."]}}